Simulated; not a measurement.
{"material": "amorphous SiO₂/largely crystalline HfO₂ with an oxide layer of 50% Ag and 50% V", "family": "dipole layers between amorphous silica and largely crystalline hafnia", "design": {"dopant": "Ag", "codopant": "V", "share": 50}, "added_cations_1e14_per_cm2": {"Ag": 3.63, "V": 3.63}, "method": "Learned potentials made this structure. NEP89 quenched the two films, and PET-MAD relaxed them, and then, with every mass set to 25 u, melted the middle of the stack at 5000 K, held it at 3200 K for 4.5 ps, cooled it to 1400 K in 9 ps and then to 100 K, and relaxed it. r²SCAN at 500 eV (PAW, Γ point, dipole correction) then relaxed it for up to 12 steps, towards 0.12 eV/Å. Atoms tagged 0 stayed where the potentials put them, and those tagged 2 moved as one body. The undoped stacks' and crystalline oxides' values were calculated beforehand in the DFT code, with the same PAW files. A threshold shift is the vacuum step of a blank, which is the same stack with a layer of HfO₂, less this stack's.", "check_against_measurements": "This method missed its check: for six elements, differences between mean shifts were 0.32 V off, where 0.25 was allowed and predicting no change gives 0.44. That supports a large change's direction, and not its size. The other quantities are unchecked. No measured shift was compared for Ag. No measured shift was compared for V.", "limits": "There is no silicon channel, gate metal or fixed charge, and the layer was put at the interface by hand. The potentials have no explicit long-range electrostatics. PET-MAD's energies favour large dipoles more than r²SCAN's do, so it probably exaggerates differences between layers. The slab's free faces can set its gap. The melt's height is fixed by an assumed volume for each oxide, which the added thickness mostly repeats.", "note": "This is one small glass. Its step scatters from glass to glass by 0.6 to 1.2 V, depending on the layer, so only the mean of many is a prediction. A state's shares are as the DFT code divides it among the atoms, and another division would give other shares.", "zero_of_the_shifts": "The blank only adds HfO₂ to HfO₂, which should shift nothing, yet its vacuum step lies 0.26 ± 0.05 V from that of the stack with no layer, for an unknown cause. So the zero of these shifts is unsure by about that much, and those from the blank were mostly more negative than the measured ones.", "threshold_shift_of_all_cells_V": {"mean": -0.588, "standard_error": 0.077, "cells": 123, "mean_from_the_stack_with_no_layer": -0.32}, "r2SCAN": {"vacuum_step_hafnia_less_silica_eV": -1.18, "slab_gap_eV": 1.687, "highest_filled_state_shares": {"Si": 0.01, "O": 0.38, "Hf": 0.01, "Ag": 0.58, "V": 0.01}, "lowest_empty_state_shares": {"Si": 0.01, "O": 0.24, "Hf": 0.03, "Ag": 0.02, "V": 0.71}, "threshold_shift_V": 0.328, "largest_force_left_eV_per_angstrom": 0.093, "dopants": {"Ag": {"effective_coordination_number": 2.95, "oxygen_bond_angstrom": 2.278, "share_of_its_oxygens_on_Si": 0.17, "share_of_its_oxygens_on_Hf": 0.75}, "V": {"effective_coordination_number": 3.85, "oxygen_bond_angstrom": 1.733, "share_of_its_oxygens_on_Si": 0.12, "share_of_its_oxygens_on_Hf": 0.62}}, "Si_O_Si_bridges": 46, "oxygens_on_one_Si": 4, "O_O_bonds": 0}, "structure_from_the_learned_potentials": {"cell_angstrom": [10.5, 10.5, 29.0], "elements": "Si O Si O O O O O O Si O O O O Si Si O Si O Si O O O O Si O Si Si O O Si O O Si Si Si O O O Si O Si O O O Si Si Si Si O O O O O O O O O O O Si Si O O Si O O Si O O O O O O O Hf Hf O O Hf O O O Hf O O Hf O Hf O O Hf O Hf O O Hf Hf O O Hf O O Hf O O O O Hf Hf Hf O O O O O Hf O Hf O O O O O O O O Hf Hf O O O Hf Hf Hf O O O O O O Hf Hf O O Ag O O O O V Ag Ag O V O O V V Ag O O O O", "tags": "00010100001101010001111001111001111101100101001000011001000111011110001111212111112121212121211111221211212122221112212222211211122122121222122211111111111111111111", "positions_angstrom": [[9.522, 5.212, 6.282], [1.116, 10.161, 7.492], [8.882, 2.516, 6.275], [0.912, 10.439, 13.235], [2.77, 6.05, 5.449], [8.205, 3.071, 12.202], [8.828, 3.955, 5.498], [6.67, 3.954, 8.848], [2.35, 8.626, 5.567], [1.227, 9.735, 5.903], [6.515, 9.159, 14.051], [0.219, 3.876, 11.888], [7.623, 1.512, 6.008], [2.827, 0.215, 9.262], [9.323, 7.994, 6.222], [3.367, 4.426, 9.045], [2.025, 3.406, 5.187], [4.542, 7.228, 8.732], [2.175, 1.933, 7.238], [2.205, 0.532, 12.413], [8.518, 1.369, 10.234], [0.2, 1.33, 8.983], [3.302, 1.132, 13.361], [5.944, 7.46, 7.914], [6.15, 8.318, 6.534], [2.679, 9.693, 11.568], [9.285, 7.273, 11.884], [10.414, 8.197, 9.252], [1.719, 1.754, 11.391], [8.635, 5.38, 7.649], [1.447, 2.0, 5.78], [7.987, 8.293, 12.011], [6.133, 2.218, 10.772], [7.672, 9.57, 12.99], [9.183, 4.264, 11.628], [1.694, 3.38, 11.458], [1.71, 0.561, 5.06], [4.241, 3.101, 9.276], [4.18, 8.39, 9.836], [3.375, 7.465, 6.018], [9.518, 6.581, 5.439], [7.541, 1.786, 11.434], [7.717, 8.217, 6.114], [4.274, 5.76, 9.385], [3.365, 7.484, 7.643], [2.111, 4.739, 6.163], [10.495, 9.271, 13.83], [8.258, 4.146, 8.625], [6.875, 0.624, 7.174], [3.033, 4.495, 7.459], [9.944, 7.774, 7.728], [8.985, 9.891, 13.887], [8.618, 7.78, 15.748], [5.924, 9.937, 6.626], [8.842, 2.826, 7.873], [9.724, 9.575, 9.73], [4.935, 7.755, 5.562], [0.576, 4.932, 6.662], [10.242, 9.147, 5.533], [1.52, 8.338, 9.532], [9.268, 0.49, 9.126], [5.77, 2.672, 9.268], [5.98, 1.523, 8.166], [9.835, 7.148, 10.358], [2.788, 9.25, 10.025], [8.96, 4.356, 10.036], [10.406, 7.929, 12.883], [1.67, 0.915, 8.39], [10.326, 1.927, 5.903], [8.086, 10.448, 8.019], [2.113, 4.158, 10.061], [0.64, 6.56, 16.729], [8.601, 1.105, 20.235], [5.964, 3.62, 17.518], [1.474, 4.652, 23.936], [8.439, 10.226, 18.744], [8.48, 6.097, 22.406], [8.457, 10.419, 16.706], [7.254, 0.468, 12.307], [10.059, 7.311, 19.721], [8.285, 3.54, 19.507], [1.484, 1.278, 20.258], [6.723, 2.261, 21.93], [10.464, 3.012, 19.961], [1.468, 2.209, 23.873], [3.816, 6.896, 17.956], [3.223, 3.504, 23.512], [1.513, 6.974, 20.119], [6.724, 3.511, 23.516], [6.726, 0.939, 18.546], [4.978, 9.903, 23.932], [3.033, 2.585, 19.788], [10.221, 7.504, 21.915], [3.335, 7.79, 19.82], [4.949, 3.607, 19.944], [9.422, 4.152, 16.659], [7.107, 9.074, 16.028], [4.771, 5.065, 18.561], [6.728, 10.231, 22.119], [8.48, 9.909, 23.93], [6.651, 2.407, 19.868], [3.228, 4.975, 22.12], [8.517, 8.73, 20.084], [6.809, 7.521, 19.76], [10.224, 10.23, 22.109], [5.186, 8.801, 20.075], [3.222, 2.254, 21.925], [6.591, 5.999, 18.365], [4.978, 0.846, 22.41], [10.227, 8.758, 23.498], [1.475, 0.843, 22.398], [10.216, 2.258, 21.919], [4.032, 1.583, 17.844], [2.954, 4.198, 18.138], [8.408, 6.187, 20.324], [8.476, 2.216, 23.882], [4.978, 6.094, 22.409], [8.994, 6.968, 18.009], [3.229, 8.756, 23.503], [6.738, 7.509, 21.924], [3.231, 7.503, 21.92], [3.229, 10.227, 22.112], [4.972, 4.655, 23.94], [10.342, 8.936, 18.18], [4.84, 1.088, 20.294], [1.477, 7.461, 23.868], [1.647, 3.836, 20.47], [0.974, 4.424, 17.239], [8.429, 5.035, 18.145], [8.487, 7.465, 23.881], [6.726, 4.982, 22.127], [0.689, 2.595, 18.107], [8.475, 0.85, 22.404], [1.476, 6.089, 22.402], [4.971, 10.269, 18.698], [4.97, 2.212, 23.886], [4.915, 9.574, 16.64], [4.982, 7.462, 23.879], [8.477, 4.66, 23.937], [10.226, 4.976, 22.116], [4.869, 6.299, 20.249], [6.732, 8.759, 23.508], [10.223, 3.505, 23.508], [1.478, 9.903, 23.923], [6.84, 8.931, 18.162], [8.832, 2.055, 16.396], [3.176, 7.841, 15.337], [4.199, 3.087, 15.283], [8.876, 5.735, 12.28], [3.079, 9.455, 18.775], [5.063, 2.384, 16.613], [1.217, 0.247, 18.186], [5.009, 7.43, 13.516], [0.425, 8.895, 15.363], [4.292, 7.874, 16.49], [10.384, 5.028, 18.962], [2.698, 3.858, 12.642], [10.132, 7.896, 16.645], [3.141, 4.161, 14.318], [4.014, 0.012, 14.896], [6.132, 1.374, 15.94], [1.781, 4.333, 15.352], [4.003, 5.523, 14.217], [5.78, 7.272, 15.953]]}, "structure_after_r2SCAN": {"cell_angstrom": [10.5, 10.5, 29.0], "elements": "Si O Si O O O O O O Si O O O O Si Si O Si O Si O O O O Si O Si Si O O Si O O Si Si Si O O O Si O Si O O O Si Si Si Si O O O O O O O O O O O Si Si O O Si O O Si O O O O O O O Hf Hf O O Hf O O O Hf O O Hf O Hf O O Hf O Hf O O Hf Hf O O Hf O O Hf O O O O Hf Hf Hf O O O O O Hf O Hf O O O O O O O O Hf Hf O O O Hf Hf Hf O O O O O O Hf Hf O O Ag O O O O V Ag Ag O V O O V V Ag O O O O", "tags": "00010100001101010001111001111001111101100101001000011001000111011110001111212111112121212121211111221211212122221112212222211211122122121222122211111111111111111111", "positions_angstrom": [[9.522, 5.212, 6.282], [1.116, 10.161, 7.492], [8.882, 2.516, 6.275], [0.758, 10.398, 13.1], [2.77, 6.05, 5.449], [8.258, 3.011, 12.206], [8.828, 3.955, 5.498], [6.67, 3.954, 8.848], [2.35, 8.626, 5.567], [1.227, 9.735, 5.903], [6.499, 8.931, 13.875], [0.269, 3.886, 11.9], [7.623, 1.512, 6.008], [2.838, 0.228, 9.257], [9.323, 7.994, 6.222], [3.367, 4.42, 9.038], [2.025, 3.406, 5.187], [4.542, 7.228, 8.732], [2.175, 1.933, 7.238], [2.115, 0.542, 12.436], [8.525, 1.342, 10.223], [0.198, 1.317, 8.978], [3.073, 1.174, 13.532], [5.944, 7.46, 7.914], [6.15, 8.318, 6.534], [2.737, 9.758, 11.597], [9.314, 7.201, 11.789], [10.444, 8.189, 9.241], [1.689, 1.734, 11.371], [8.635, 5.38, 7.649], [1.447, 2.0, 5.78], [8.036, 8.244, 11.831], [6.159, 2.196, 10.779], [7.658, 9.441, 12.872], [9.218, 4.214, 11.621], [1.72, 3.362, 11.41], [1.71, 0.561, 5.06], [4.254, 3.108, 9.296], [4.188, 8.401, 9.833], [3.375, 7.465, 6.018], [9.518, 6.581, 5.439], [7.566, 1.741, 11.436], [7.717, 8.217, 6.114], [4.261, 5.762, 9.386], [3.365, 7.484, 7.643], [2.111, 4.739, 6.163], [10.494, 9.148, 13.765], [8.258, 4.146, 8.625], [6.875, 0.624, 7.174], [3.033, 4.495, 7.459], [9.944, 7.774, 7.728], [8.917, 9.64, 13.9], [8.835, 7.439, 15.537], [5.924, 9.937, 6.626], [8.842, 2.826, 7.873], [9.728, 9.548, 9.73], [4.935, 7.755, 5.562], [0.576, 4.932, 6.662], [10.242, 9.147, 5.533], [1.54, 8.372, 9.565], [9.273, 0.463, 9.122], [5.781, 2.667, 9.279], [5.98, 1.523, 8.166], [9.89, 7.068, 10.28], [2.813, 9.282, 10.054], [8.987, 4.294, 10.03], [10.436, 7.845, 12.775], [1.67, 0.915, 8.39], [10.326, 1.927, 5.903], [8.086, 10.448, 8.019], [2.073, 4.127, 9.99], [0.854, 6.241, 16.421], [9.102, 0.799, 19.973], [6.393, 3.262, 17.424], [1.828, 4.306, 23.7], [8.853, 9.891, 18.545], [8.833, 5.751, 22.17], [8.784, 10.083, 16.536], [7.304, 0.4, 12.292], [10.411, 6.999, 19.49], [8.616, 3.231, 19.34], [1.866, 0.865, 19.987], [7.076, 1.915, 21.694], [10.716, 2.613, 19.724], [1.822, 1.862, 23.637], [4.051, 6.449, 17.759], [3.577, 3.158, 23.276], [1.867, 6.679, 19.883], [7.078, 3.165, 23.28], [7.128, 0.646, 18.372], [5.331, 9.556, 23.696], [3.331, 2.264, 19.57], [10.575, 7.158, 21.679], [3.714, 7.402, 19.563], [5.242, 3.309, 19.762], [9.722, 3.822, 16.491], [7.339, 8.84, 15.802], [5.091, 4.722, 18.326], [7.081, 9.885, 21.883], [8.834, 9.563, 23.694], [6.929, 2.152, 19.625], [3.581, 4.629, 21.884], [8.855, 8.41, 19.9], [7.159, 7.217, 19.536], [10.578, 9.884, 21.873], [5.49, 8.489, 19.864], [3.576, 1.908, 21.689], [6.903, 5.688, 18.155], [5.331, 0.5, 22.174], [10.581, 8.412, 23.262], [1.829, 0.496, 22.162], [10.57, 1.912, 21.683], [4.461, 1.267, 17.596], [3.263, 3.815, 17.946], [8.743, 5.863, 20.084], [8.829, 1.87, 23.646], [5.331, 5.747, 22.173], [9.271, 6.682, 17.809], [3.582, 8.41, 23.267], [7.091, 7.163, 21.688], [3.585, 7.156, 21.684], [3.583, 9.881, 21.876], [5.325, 4.308, 23.704], [10.683, 8.606, 17.999], [5.19, 0.768, 20.057], [1.831, 7.115, 23.632], [1.918, 3.444, 20.254], [1.272, 4.076, 17.071], [8.735, 4.726, 17.964], [8.841, 7.119, 23.645], [7.08, 4.636, 21.891], [0.969, 2.235, 17.883], [8.829, 0.503, 22.168], [1.83, 5.742, 22.166], [5.421, 9.968, 18.471], [5.324, 1.865, 23.65], [5.341, 9.476, 16.392], [5.336, 7.116, 23.643], [8.83, 4.313, 23.701], [10.58, 4.63, 21.88], [5.192, 5.962, 20.017], [7.086, 8.413, 23.272], [10.576, 3.159, 23.272], [1.832, 9.556, 23.687], [7.171, 8.653, 17.979], [9.19, 1.714, 16.208], [3.362, 7.772, 15.317], [4.642, 2.884, 15.132], [8.873, 5.69, 12.234], [3.616, 8.891, 18.136], [5.506, 2.08, 16.395], [1.71, -0.125, 17.833], [5.104, 7.111, 13.534], [0.571, 8.746, 15.221], [4.437, 7.795, 16.507], [10.708, 4.735, 18.743], [2.865, 3.792, 12.467], [10.332, 7.561, 16.425], [3.399, 3.809, 14.162], [4.102, -0.088, 14.823], [6.602, 1.137, 15.659], [2.052, 3.868, 15.186], [4.126, 5.252, 14.189], [5.918, 7.151, 15.929]]}, "run_times": ["melt and quench of 2 cells with the learned potential PET-MAD, 64 runs (164 atoms): 2,254 to 5,257 s each on 4 vCPUs (AMD EPYC, Intel Xeon).", "r²SCAN relaxation, 126 runs (164 atoms): 85 to 1,202 s each on 16 vCPUs (AMD EPYC, Intel Xeon).", "HSE06 single point, 4 runs (164 atoms): 884 to 1,703 s each on 16 vCPUs (Intel Xeon)."]}